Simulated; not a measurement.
{"formula": "Mg7Bi", "space_group": "P-6m2", "property": "relaxed structure and formation energy", "method": {"name": "r²SCAN", "program": "our DFT code", "known_error": "On alloys and other crystals with few anions or none in our tests, it missed measured formation enthalpies by 0.05 eV per atom and volumes by 1.5% on average. Its competing phases and elements may have used any of our builds. Put on one zero, their energies agreed within 0.13 meV per atom in nine of ten, but about one magnetic run in fifty ended in another state."}, "notes": ["A learned potential took the relaxation's first steps, and DFT finished it. No distortion of lower symmetry was looked for, except any that an order of spins or orbitals brings, so the crystal may be unstable against one.", "The values with spin–orbit coupling rest on a further run, with no atom moved. All the others leave it out. In our tests on six compounds, our DFT code and VASP differed by 0.01 eV per atom on average in the coupling's effect on the formation energy.", "The hull is built from a list of measured and predicted phases of these elements, in the same method. Most of those were relaxed by a learned potential and then loosely by DFT, which in a few left the potential's cell as it was.", "Without spin–orbit coupling, which lowers free atoms of Tl, Pb, Bi and Po, the cohesive energy is too high.", "The states at the Fermi level are averaged over about 0.1 eV.", "A label such as Mg1 counts that element's sites, in the structure's order.", "The formation energy is relative to hcp Mg and rhombohedral Bi.", "Our list of phases has no other structure of this formula, so none was compared.", "The relaxed crystal is itself among the listed phases, one from the Materials Project."], "values": {"formation_energy_eV_per_atom": -0.034, "energy_above_hull_meV_per_atom": 67, "cohesive_energy_eV_per_atom": 1.82, "band_gap_eV": 0.0, "states_at_fermi_level_per_eV_per_atom": 0.38, "unenhanced_sommerfeld_coefficient_mJ_per_K2_per_mol_of_atoms": 0.89, "density_g_per_cm3": 3.37, "volume_Å3_per_atom": 23.38, "magnetic_order": "none", "formation_energy_with_spin_orbit_eV_per_atom": -0.023, "band_gap_with_spin_orbit_eV": 0.0, "states_at_fermi_level_with_spin_orbit_per_eV_per_atom": 0.38, "dimensions_of_bonding": 3, "is_polar": false, "nearest_neighbours_Å": {"Mg–Mg": 3.11, "Mg–Bi": 3.21}, "neighbours": {"Mg1": "12 Mg (6 at 3.20 and 6 at 3.22 Å) [anticuboctahedron]", "Mg2": "10 Mg at 3.11 to 3.32 Å and 2 Bi at 3.24 Å [anticuboctahedron]", "Mg3": "10 Mg (4 at 3.19, 4 at 3.20 and 2 at 3.23 Å) and 2 Bi at 3.21 Å [anticuboctahedron]", "Bi": "12 Mg (6 at 3.21 and 6 at 3.24 Å) [anticuboctahedron]"}, "lowest_mixture_of_other_formulas": [{"formula": "Mg", "share_of_atoms": 0.688}, {"formula": "Mg3Bi2", "space_group": "Ia-3", "share_of_atoms": 0.312, "formation_energy_eV_per_atom": -0.324, "structure_is_from": "the Materials Project"}], "energy_above_that_mixture_meV_per_atom": 67}, "structure": {"cell": {"a": 6.429, "c": 5.224}, "sites": [["Mg", "1a", 0, 0, 0], ["Mg", "3j", 0.5053, 0.4947, 0], ["Mg", "3k", 0.8342, 0.1658, 0.5], ["Bi", "1d", "1/3", "2/3", 0.5]], "relaxed_in": "r²SCAN", "before_relaxation": {"source": "a calculated one from the Materials Project", "space_group": "P-6m2", "cell": {"a": 6.36, "c": 5.353}, "sites": [["Mg", "1a", 0, 0, 0], ["Mg", "3j", 0.5026, 0.4974, 0], ["Mg", "3k", 0.834, 0.166, 0.5], ["Bi", "1d", "1/3", "2/3", 0.5]]}}, "notes_on_the_results": {"notes": ["No moments survive from a start with parallel spins."]}, "run_times": {"relaxation_and_ground_state": ["Our DFT code, r²SCAN single point, 4 runs (8 atoms): from 5 s (252 k-points, light settings) to 21 s (80 k-points, spin-polarised) on 4 vCPUs, summing to 46 s.", "Our DFT code, r²SCAN relaxation (8 atoms, 252 k-points, 5 steps): 23 s on 4 vCPUs (Intel Xeon).", "Our DFT code, r²SCAN relaxation (8 atoms, 640 k-points, 6 steps): 7 s on 16 vCPUs (AMD EPYC).", "Our DFT code, r²SCAN single point with band energies (8 atoms, 288 k-points, bands at 116 k-points): 13 s on 4 vCPUs (AMD EPYC).", "Our DFT code, r²SCAN single point with density of states (8 atoms, 150 k-points, 1,200-point k-mesh for the density of states): 23 s on 4 vCPUs (Intel Xeon).", "Our DFT code, r²SCAN+SOC single point with density of states (8 atoms, 150 k-points, 1,200-point k-mesh for the density of states): 17 s on 16 vCPUs (Intel Xeon).", "Together these used 13 vCPU-minutes."]}}